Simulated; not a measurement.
{"formula": "SrCuF4", "space_group": "I4/mcm", "property": "effective masses", "method": {"name": "r²SCAN without spin–orbit coupling or phonons, as the bare bands' conductivity masses, averaged over each edge's carriers at 300 K", "program": "The DFT code and BoltzTraP2 26.3.1"}, "notes": ["A carrier's mass is the harmonic mean over directions.", "The distance to the next band is the least at one k-point, among the states within 0.1 eV of the edge.", "The moments are held in their order, which a real crystal may have lost at 300 K. Another order, even of nearly the same energy, can halve or double a heavy mass.", "Values are capped at 50 mₑ. A heavier mass is only rough, and the interpolation's noise can make it far too light.", "The remaining notes are on the crystal's structure and ground state.", "r²SCAN can choose the wrong magnetic order, or give one to a crystal that really has none."], "caution": "Some of these results are doubtful; see the notes after them.", "structure": {"cell": {"a": 5.66, "c": 10.592}, "sites": [["Sr", "4a", 0, 0, 0.25], ["Cu", "4d", 0, 0.5, 0], ["F", "16l", 0.1697, 0.6697, 0.124]], "relaxed_in": "r²SCAN", "starting_structure": "a measured one from the Crystallography Open Database"}, "values": {"electron_mass_mₑ": "over 50", "electron_masses_by_direction_mₑ": {"in the ab plane": "over 50", "along c": "over 50"}, "electron_density_of_states_mass_mₑ": 30, "effective_density_of_conduction_states_at_300_K_per_cm3": 4e+21, "distance_to_the_next_conduction_band_of_its_spin_eV": 0.0, "hole_mass_mₑ": "over 50", "hole_masses_by_direction_mₑ": {"in the ab plane": 42, "along c": "over 50"}, "hole_density_of_states_mass_mₑ": 21, "effective_density_of_valence_states_at_300_K_per_cm3": 2.3e+21, "distance_to_the_next_valence_band_of_its_spin_eV": 0.0}, "ground_state": {"method": "r²SCAN", "program": "dft", "energy_above_hull_meV_per_atom": 0, "magnetic_order": "antiferromagnetic"}, "notes_on_the_results": {"notes": ["Electrons: 66 mₑ in the ab plane and 250 along c, with a harmonic mean of 88. Their density-of-states mass, with all bands and valleys, is 29.6 mₑ. Two bands of one spin meet at the edge.", "Holes: 41.9 mₑ in the ab plane and 410 along c, with a harmonic mean of 60. Their density-of-states mass, with all bands and valleys, is 20.6 mₑ. At the edge's own wavevector, the next band of its spin lies 0.08 eV lower. Among the states within 0.1 eV of the edge, that vertical distance falls to zero.", "The gap of these bands, 2.51 eV, is well under HSE06's, 5.56, but HSE06 can overstate the gaps of such compounds, so either may be the nearer.", "The magnetic cell is twice as large as the crystal's primitive cell. That folds the bands, so the next band can be the same one, brought from another wavevector.", "The remaining notes are on the crystal's structure and ground state.", "Learned potentials relaxed some other structures of this formula and put them higher, and DFT didn't calculate them, so one may still be lower.", "Without a U, the gap in r²SCAN of a compound with moments on an open d shell can be several times too narrow."], "on_the_method": {"known_error": "We have no test on magnets or on bands as narrow as its electrons' and holes', whose masses depend strongly on the functional, and whose real carriers often hop as small polarons."}}, "run_times": {"this_property": ["r²SCAN single point with band energies, 5 runs (24 atoms, 128 k-points, spin-polarised): from 26 s (bands at 24 k-points) to 2.4 min (bands at 320 k-points) on 16 vCPUs, summing to 6.3 min.", "BoltzTraP2, band interpolation and Boltzmann transport (24 atoms, 20 bands, 24 irreducible k-points): 5 s on 4 vCPUs (AMD EPYC).", "Together these used 1.7 vCPU-hours."]}}